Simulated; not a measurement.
{"formula": "Tl2NiHfO6", "space_group": "R3", "property": "electric field gradients and quadrupole couplings", "method": {"name": "r²SCAN+U (U = 2.4 eV on Ni)", "program": "our DFT code", "known_error": "In our tests on 74 crystals, none a known magnet or with a U, 83 quadrupole couplings lay typically 10% from the measured ones, but small ones can be far off, and in four salts with nearly degenerate d orbitals Fe's Mössbauer splittings were mostly 1.6 to 3 times too large."}, "notes": ["The gradients are for atoms at rest. Vzz is the tensor's principal value of largest size. A coupling is the size of eQVzz/h, for the isotope's tabulated quadrupole moment Q (Stone, IAEA, INDC(NDS)-0833, 2021). A site's number counts its element's sites in the structure's order.", "Spin–orbit coupling is left out, which can move the gradients at and beside Tl and Hf. In our tests it moved some heavy elements' by next to nothing, and Bi's in Bi₂Se₃ by over half.", "The gradient at Ni is less sure than the known error says. In our repeats of gradients over 0.3 × 10²¹ V/m² that passed our other checks, our DFT code's and VASP's sizes differed by over a quarter at 17 of 48 sites of Ni and 12 of 44 of Ir, against 4% of all others.", "We haven't compared a gradient at Tl1 and Tl2 with measurement, so the known error doesn't cover it.", "The gradients are those of the magnetic state, whose order, uneven filling of the orbitals or slight distortion can give a site a gradient or an asymmetry that the structure's symmetry forbids. Where it makes a site's atoms differ, the largest is given. An NQR line leaves out the hyperfine field of that order, which would split it.", "The remaining notes are on the crystal's structure and ground state.", "In our tests on oxides of divalent Mn or Ni, the gap in r²SCAN with a U was mostly too narrow, by up to 1.8 eV.", "r²SCAN+U can choose the wrong magnetic order, or give one to a crystal that really has none."], "values": {"sites": {"Tl1": {"Vzz_1e21_V_per_m2": 21.6, "asymmetry": 0.0}, "Tl2": {"Vzz_1e21_V_per_m2": 36.1, "asymmetry": 0.0}, "Ni": {"Vzz_1e21_V_per_m2": -0.159, "asymmetry": 0.03, "isotope": "61Ni", "quadrupole_coupling_size_MHz": 0.625, "highest_NQR_line_MHz": 0.312}, "Hf": {"Vzz_1e21_V_per_m2": 3.7, "asymmetry": 0.01, "isotope": "177Hf", "quadrupole_coupling_size_MHz": 301, "highest_NQR_line_MHz": 64.6}, "O1": {"Vzz_1e21_V_per_m2": 6.18, "asymmetry": 0.24, "Vzz_axis": "towards a neighbouring Tl", "isotope": "17O", "quadrupole_coupling_size_MHz": 3.82, "highest_NQR_line_MHz": 1.13}, "O2": {"Vzz_1e21_V_per_m2": 6.84, "asymmetry": 0.35, "Vzz_axis": "towards a neighbouring Tl", "isotope": "17O", "quadrupole_coupling_size_MHz": 4.23, "highest_NQR_line_MHz": 1.24}}}, "structure": {"cell": {"a": 5.504, "c": 14.324}, "sites": [["Tl", "3a", 0, 0, 0], ["Tl", "3a", 0, 0, 0.4908], ["Ni", "3a", 0, 0, 0.7174], ["Hf", "3a", 0, 0, 0.2223], ["O", "9b", 0.0568, 0.709, 0.2928], ["O", "9b", 0.0594, 0.3505, 0.792]], "relaxed_in": "r²SCAN+U (U = 2.4 eV on Ni)", "starting_structure": "a calculated one from the Alexandria database"}, "ground_state": {"method": "r²SCAN+U", "program": "our DFT code", "energy_above_hull_meV_per_atom": 79, "magnetic_order": "antiferromagnetic"}, "notes_on_the_results": {"notes": ["By Löwdin's projections, O1's p orbital along the axis of Vzz holds 1.56 electrons, and the two across it 1.72 each on average; O2's p orbital along the axis of Vzz holds 1.55 electrons, and the two across it 1.72 each on average. These counts move charge from anions to cations, so they compare only between sites with like neighbours, and to about 0.03 electron. In our tests an imbalance of under 0.2 electron followed the gradient poorly.", "The remaining notes are on the crystal's structure and ground state.", "The crystal's relaxation began in space group C2 with 10 atoms in the primitive cell, and didn't keep that symmetry, though it ended within 0.03 Å of some that it had lacked."]}, "run_times": {"this_property": ["Our DFT code, r²SCAN+U single point with electric field gradients (20 atoms, 168 k-points, spin-polarised): 2.7 min on 16 vCPUs (Intel Xeon).", "Our DFT code, r²SCAN+U single point (20 atoms, 168 k-points, spin-polarised): 2.9 min on 16 vCPUs (Intel Xeon).", "Together these used 89 vCPU-minutes."]}}